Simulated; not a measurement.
{"subject": "Diffusion of Ar along the coincidence interface of Cu(111) with N-terminated WC-type TaN(0001)", "series": ["Solutes and the host's own atoms diffusing along the coincidence interface of Cu(111) with N-terminated WC-type TaN(0001), in which the moving element changes", "Diffusion of Ar along interfaces of Cu (fcc), in which the liner or cap changes"], "method": "Plane-wave PAW r²SCAN, at a cutoff of 510 eV, with no spin–orbit coupling, zero-point energy, tunnelling or entropy. The periodic cell has 147 sites and one defect, 8.8 Å from its images. Its size is fixed, as are the atoms at its second interface, 14.0 Å away through the Cu and 9.9 Å on the other side. The perfect crystal's cell has 108 sites, and meshes that are about as dense. A learned potential proposed the defect's forms and the hops between them, some of several atoms at once, from 4.5 Å into the Cu, where heights are negative, to 1.0 Å beyond the interface. The guest wasn't tried on the sites of the TaN or inside that, where it may lie lower. An optimiser of ours then relaxed on r²SCAN's forces the forms that might be lowest, and the forms and saddles of the lowest routes, aiming at 0.03 eV/Å, on 6 k-points and with a Gaussian smearing of 0.25 eV. Those runs had no spin. For some lesser hop it found only a path that stays under the route's top, and no saddle. Hops in which atoms pass from site to site in a ring round the cell were left out. Each relaxed hop was traced from end to end, in steps that move no atom by more than about 1 Å, so a short one may have no points but its ends and its top. No frequencies were calculated. Each energy is a single point on 35 k-points, with a search for lower electronic states, extrapolated from a smearing of 0.15 eV. There the program solves a few k-points and interpolates to the rest, and the search's trials take a coarser mesh. The other methods are such single points on r²SCAN's deciding structures, on 35 k-points, scaled to their own volume of Cu: PBEsol (480 eV, lengths × 0.9964) and RPBE (480 eV, lengths × 1.0269). Lengths, charges and moments are r²SCAN's. A route is a chain of hops that carries Ar on without end, at least partly along the named direction, and its migration barrier is its highest point over that defect's lowest form. A guest and its vacancy or extra atom travel together, within about half the cell's width, so routes on which they part are left out. Each activation energy counts from the lowest state in its own cell, so where the interface binds the mover it can have a higher one than the crystal and still carry more. An activation energy adds the cost of forming that defect from the lowest state of Ar in the same cell, with the host's atoms taken from or given to the perfect crystal.", "known_errors": "In random cases without a gap, a second search, twice as hard and on another potential, changed the easiest direction's value by 0.03 eV on average (2% of the mean value), and by over 0.1 eV in 4 of 32, and the other direction's by 0.02 eV on average (1% of the mean value), and by over 0.1 eV in 3 of 32. In tests, mostly of metals' grain boundaries, a new search in a cell of about twice the area changed the easiest direction's value by 0.15 eV on average (8% of the mean value), and by over 0.1 eV in 7 of 12, and the other direction's by 0.13 eV on average (6% of the mean value), and by over 0.1 eV in 3 of 11. One ordered boundary or interface at 0 K isn't a real one, which is more disordered and has many routes.", "lab_check": "This sort missed its lab check, of activation energies along wires' interfaces. Differences between liners or caps were off by 0.39 eV, or 128% of their measured size. Real liners and caps are often amorphous, and ours are crystals.", "clean_interface": {"method": "r²SCAN", "surface_cells_of_wire_and_partner": [4, 3], "angle_between_their_shortest_lattice_vectors_deg": 30.0, "wire_strain_percent": 0, "partner_principal_strains_percent": [-0.6, -0.6], "wire_thickness_A": 14.0, "partner_thickness_A": 9.9, "wire_atoms_in_a_full_layer": 12, "wire_atoms_added_at_the_interface": 0, "wires_outer_layers": [{"atoms": 12, "spacing_from_the_partners_first_layer_A": 1.65}], "pairs_across_the_interface": {"Cu-N": {"shortest_A": 1.88, "within_2.44_A": {"pairs_per_nm2": 31.6, "mean_A": 2.1}}, "Cu-Ta": {"shortest_A": 2.92, "within_3.62_A": {"pairs_per_nm2": 40.6, "mean_A": 3.34}}}, "work_of_parting_one_layer_within_the_wire_J_m2": 3.32, "found_by": "learned potentials' searches over translations and the number of the wire's atoms, with the lowest forms relaxed in r²SCAN. The orientation and termination were chosen, and the interface was kept sharp."}, "doubts": ["Some of these results are doubtful; see the notes after them."], "in_the_perfect_crystal": [{"defect": "Ar on a site", "searched": {"PET-MAD": {"starts": 5, "forms": 1}, "r²SCAN": {"forms": 1}}, "forms": [{"form": "A", "Ar": {"neighbours_A": {"Cu": [2.67, 2.67, 2.67, 2.67, 2.67, 2.67, 2.67, 2.67, 2.67, 2.67, 2.67, 2.67]}, "next_atom_beyond_those_A": 3.57, "Voronoi_volume_A3": 13.4, "from_the_nearest_Cu_site_A": 0.01, "Bader_charge_e": -0.15}, "over_the_lowest_form_eV": {"r²SCAN": 0.0}}], "lowest_form_over_the_lowest_state_of_Ar_here_eV": {"r²SCAN": 0.01, "PBEsol": 0.0, "RPBE": 0.03}}, {"defect": "Ar in place of Cu, with one Cu vacancy", "searched": {"PET-MAD": {"starts": 20, "forms": 5, "paths": 7}, "r²SCAN": {"forms": 2, "paths": 1}}, "forms": [{"form": "A", "Ar": {"neighbours_A": {"Cu": [2.44, 2.44, 2.44, 2.44]}, "next_atom_beyond_those_A": 2.89, "Voronoi_volume_A3": 16.1, "from_the_nearest_Cu_site_A": 1.26, "Bader_charge_e": -0.11}, "emptiest_Cu_site_before_it_was_emptied": {"neighbours_A": {"Cu": [2.53, 2.53, 2.53, 2.53, 2.53, 2.53, 2.53, 2.53, 2.53, 2.53, 2.53, 2.53]}, "next_atom_beyond_those_A": 3.58, "Voronoi_volume_A3": 11.4}, "nearest_atom_to_that_site_now_A": 1.26, "Ar_to_that_A": 1.26, "over_the_lowest_form_eV": {"r²SCAN": 0.0}}, {"form": "B", "Ar": {"neighbours_A": {"Cu": [2.66, 2.66, 2.66, 2.66, 2.67, 2.67, 2.67, 2.67, 2.68, 2.68, 2.7, 2.7]}, "next_atom_beyond_those_A": 3.56, "Voronoi_volume_A3": 13.5, "from_the_nearest_Cu_site_A": 0.01, "Bader_charge_e": -0.15}, "emptiest_Cu_site_before_it_was_emptied": {"neighbours_A": {"Cu": [2.53, 2.53, 2.53, 2.53, 2.53, 2.53, 2.53, 2.53, 2.53, 2.53, 2.53, 2.53]}, "next_atom_beyond_those_A": 3.58, "Voronoi_volume_A3": 11.4}, "nearest_atom_to_that_site_now_A": 2.37, "Ar_to_that_A": 4.37, "over_the_lowest_form_eV": {"r²SCAN": 1.13}}], "lowest_form_over_the_lowest_state_of_Ar_here_eV": {"r²SCAN": 0.0, "PBEsol": 0.14, "RPBE": 0.0}, "main_hops": [{"hop": 1, "between_forms": ["A", "B"], "atoms_that_move_A": [["Cu", 2.38], ["Ar", 1.26]], "Ar_at_the_top": {"neighbours_A": {"Cu": [2.51, 2.53, 2.57, 2.64, 2.66, 2.73, 2.78, 2.8, 2.81, 2.83, 2.87, 2.93]}, "next_atom_beyond_those_A": 3.3, "Voronoi_volume_A3": 14.1, "Bader_charge_e": -0.14}, "top_over_its_two_ends_eV": {"r²SCAN": [1.31, 0.18]}, "top_over_the_lowest_form_eV": {"r²SCAN": 1.31}}], "lowest_route_in_any_direction": {"hops_in_a_repeat": 4, "repeat_A": 2.53, "highest_hop": 1, "migration_barrier_eV": {"r²SCAN": 1.31, "PBEsol": 1.3, "RPBE": 1.14}}}, {"defect": "Ar as an interstitial, or on a site beside an interstitial Cu atom", "not_calculated": "The learned potential put this defect's forms, and any routes that it found, over 1 eV above another's."}], "at_the_interface": [{"defect": "Ar on a site", "searched": {"PET-MAD": {"starts": 20, "forms": 4}, "r²SCAN": {"forms": 1}}, "forms": [{"form": "A", "Ar": {"height_A": -1.15, "neighbours_A": {"Cu": [2.47, 2.51, 2.53, 2.56, 2.59, 2.61, 2.69, 2.71, 2.71], "N": [2.55, 2.56]}, "next_atom_beyond_those_A": 3.06, "Voronoi_volume_A3": 12.7, "from_the_nearest_Cu_site_A": 0.47, "Bader_charge_e": -0.11}, "over_the_lowest_form_eV": {"r²SCAN": 0.0}}]}, {"defect": "Ar in place of Cu, with one Cu vacancy", "searched": {"PET-MAD": {"starts": 96, "forms": 43, "paths": 138}, "r²SCAN": {"forms": 10, "paths": 12, "further_tops_looked_at": 7}}, "forms": [{"form": "A", "Ar": {"height_A": -1.09, "neighbours_A": {"Cu": [2.29, 2.4, 2.41, 2.71, 2.81], "N": [2.5, 2.71, 2.72]}, "next_atom_beyond_those_A": 3.14, "Voronoi_volume_A3": 14.6, "from_the_nearest_Cu_site_A": 1.25, "Bader_charge_e": -0.07}, "emptiest_Cu_site_before_it_was_emptied": {"height_A": -0.98, "neighbours_A": {"N": [1.88], "Cu": [2.42, 2.42, 2.42, 2.48, 2.48, 2.48, 2.59, 2.59, 2.59]}, "next_atom_beyond_those_A": 3.41, "Voronoi_volume_A3": 10.5}, "nearest_atom_to_that_site_now_A": 1.37, "Ar_to_that_A": 1.37, "over_the_lowest_form_eV": {"r²SCAN": 0.0}}, {"form": "B", "Ar": {"height_A": -1.12, "neighbours_A": {"Cu": [2.3, 2.35, 2.58, 2.67, 2.84], "N": [2.42, 2.84, 2.86]}, "next_atom_beyond_those_A": 2.95, "Voronoi_volume_A3": 14.9, "from_the_nearest_Cu_site_A": 0.9, "Bader_charge_e": -0.07}, "emptiest_Cu_site_before_it_was_emptied": {"height_A": -0.77, "neighbours_A": {"N": [2.13, 2.14]}, "next_atom_beyond_those_A": 2.48, "Voronoi_volume_A3": 10.9}, "nearest_atom_to_that_site_now_A": 1.81, "Ar_to_that_A": 1.81, "over_the_lowest_form_eV": {"r²SCAN": 0.05}}, {"form": "C", "Ar": {"height_A": -1.13, "neighbours_A": {"Cu": [2.36, 2.37, 2.5, 2.58, 2.85, 2.87], "N": [2.43, 2.79, 2.89]}, "next_atom_beyond_those_A": 3.0, "Voronoi_volume_A3": 14.6, "from_the_nearest_Cu_site_A": 0.78, "Bader_charge_e": -0.07}, "emptiest_Cu_site_before_it_was_emptied": {"height_A": -0.77, "neighbours_A": {"N": [2.13, 2.14]}, "next_atom_beyond_those_A": 2.48, "Voronoi_volume_A3": 10.9}, "nearest_atom_to_that_site_now_A": 1.93, "Ar_to_that_A": 1.93, "over_the_lowest_form_eV": {"r²SCAN": 0.08}}, {"form": "D", "Ar": {"height_A": -1.15, "neighbours_A": {"Cu": [2.48, 2.49, 2.54, 2.59, 2.62, 2.67, 2.69, 2.71, 2.76], "N": [2.55, 2.55]}, "next_atom_beyond_those_A": 3.13, "Voronoi_volume_A3": 12.9, "from_the_nearest_Cu_site_A": 0.42, "Bader_charge_e": -0.11}, "emptiest_Cu_site_before_it_was_emptied": {"height_A": -0.77, "neighbours_A": {"N": [2.13, 2.14]}, "next_atom_beyond_those_A": 2.48, "Voronoi_volume_A3": 10.9}, "nearest_atom_to_that_site_now_A": 2.16, "Ar_to_that_A": 4.34, "over_the_lowest_form_eV": {"r²SCAN": 0.72}}], "lowest_form_over_the_lowest_state_of_Ar_here_eV": {"r²SCAN": 0.0, "PBEsol": 0.0, "RPBE": 0.0}, "main_hops": [{"hop": 1, "between_forms": ["one that isn't listed", "one that isn't listed"], "atoms_that_move_A": [["Cu", 2.52], ["Ar", 0.83]], "Ar_at_the_top": {"height_A": -1.14, "neighbours_A": {"Cu": [2.43, 2.49, 2.54, 2.62, 2.64, 2.69, 2.73, 2.82, 2.89], "N": [2.5, 2.62]}, "next_atom_beyond_those_A": 3.08, "Voronoi_volume_A3": 13.2, "Bader_charge_e": -0.1}, "top_over_the_lowest_form_eV": {"r²SCAN": 0.82}}, {"hop": 2, "between_forms": ["one that isn't listed", "C"], "atoms_that_move_A": [["Cu", 2.62], ["Ar", 1.03]], "Ar_at_the_top": {"height_A": -1.15, "neighbours_A": {"Cu": [2.33, 2.46, 2.54, 2.6, 2.63, 2.71, 2.76, 2.78], "N": [2.54, 2.58]}, "next_atom_beyond_those_A": 3.18, "Voronoi_volume_A3": 13.5, "Bader_charge_e": -0.09}, "top_over_the_lowest_form_eV": {"r²SCAN": 0.86}}, {"hop": 3, "between_forms": ["D", "one that isn't listed"], "atoms_that_move_A": [["Cu", 2.33], ["Ar", 1.43]], "Ar_at_the_top": {"height_A": -1.17, "neighbours_A": {"Cu": [2.37, 2.47, 2.55, 2.65, 2.7, 2.79, 2.83, 2.88, 2.92], "N": [2.56, 2.6, 2.96]}, "next_atom_beyond_those_A": 3.12, "Voronoi_volume_A3": 13.5, "Bader_charge_e": -0.1}, "top_over_the_lowest_form_eV": {"r²SCAN": 0.89}}, {"hop": 4, "between_forms": ["D", "A"], "atoms_that_move_A": [["Cu", 2.55], ["Ar", 1.04]], "Ar_at_the_top": {"height_A": -1.12, "neighbours_A": {"Cu": [2.32, 2.43, 2.56, 2.6, 2.74, 2.8, 2.83, 2.97], "N": [2.55, 2.65, 2.77]}, "next_atom_beyond_those_A": 3.09, "Voronoi_volume_A3": 13.5, "Bader_charge_e": -0.09, "moment_muB": 0.0}, "top_over_its_two_ends_eV": {"r²SCAN": [0.19, 0.91]}, "top_over_the_lowest_form_eV": {"r²SCAN": 0.91}}], "lowest_route_along_[-101]": {"hops_in_a_repeat": 13, "repeat_A": {"[-101]": 2.53, "[1-21]": 4.38}, "highest_hop": 4, "migration_barrier_eV": {"r²SCAN": 0.91, "PBEsol": 0.93, "RPBE": 0.89}}, "lowest_route_along_[1-21]": {"hops_in_a_repeat": 13, "repeat_A": {"[-101]": 2.53, "[1-21]": 4.38}, "highest_hop": 4, "migration_barrier_eV": {"r²SCAN": 0.91, "PBEsol": 0.93, "RPBE": 0.89}}}, {"defect": "Ar as an interstitial, or on a site beside an interstitial Cu atom", "not_calculated": "The learned potential put this defect's forms, and any routes that it found, over 1 eV above another's."}], "result": {"in the perfect crystal": {"carried_in_r²SCAN_by": "Ar in place of Cu, with one Cu vacancy", "activation_energy_eV": {"r²SCAN": 1.31, "PBEsol": 1.44, "RPBE": 1.14}}, "along [-101]": {"carried_in_r²SCAN_by": "Ar in place of Cu, with one Cu vacancy", "activation_energy_eV": {"r²SCAN": 0.91, "PBEsol": 0.93, "RPBE": 0.89}}, "along [1-21]": {"carried_in_r²SCAN_by": "Ar in place of Cu, with one Cu vacancy", "activation_energy_eV": {"r²SCAN": 0.91, "PBEsol": 0.93, "RPBE": 0.89}}, "segregation_energy_eV_negative_if_bound": {"r²SCAN": -0.91, "PBEsol": -0.74, "RPBE": -1.15}, "easiest_top_over_the_lowest_state_in_the_perfect_crystal_eV": {"r²SCAN": 0.0, "PBEsol": 0.19, "RPBE": -0.26}, "easiest_direction_less_the_perfect_crystal_eV": {"r²SCAN": -0.4, "PBEsol": -0.51, "RPBE": -0.25}, "agreement": "The methods agree on the sign. In r²SCAN, PBEsol and RPBE the activation energy is lower along the interface. They span 0.26 eV, or 51% of the largest.", "with_the_segregation_energy_counted": {"about": "That difference plus the segregation energy is the change in the activation energy of the flux of Ar, while it's dilute and in equilibrium with the perfect crystal. A strongly bound one soon fills its sites, and then gains less.", "easiest_direction_less_the_perfect_crystal_eV": {"r²SCAN": -1.3, "PBEsol": -1.25, "RPBE": -1.4}, "agreement": "The methods agree on the sign. In r²SCAN, PBEsol and RPBE that flux has a lower activation energy along the interface. They span 0.15 eV, or 11% of the largest."}, "log10_rates": {"about": "The common logarithm of (kT/h) exp(−E/kT), per second, with that activation energy as E. The prefactor is assumed, and entropies and correlation are left out, so it may be off by a few powers of ten.", "at_100_C": {"easiest direction": {"r²SCAN": 0.6, "PBEsol": 0.3, "RPBE": 0.9, "spread": 0.6}, "perfect crystal": {"r²SCAN": -4.8, "PBEsol": -6.6, "RPBE": -2.5, "spread": 4.1}}, "at_400_C": {"easiest direction": {"r²SCAN": 6.3, "PBEsol": 6.2, "RPBE": 6.5, "spread": 0.3}, "perfect crystal": {"r²SCAN": 3.3, "PBEsol": 2.4, "RPBE": 4.6, "spread": 2.2}}}}, "structures": {"of": "Ar in place of Cu, with one Cu vacancy, at the interface, relaxed in r²SCAN", "cell_A": [[7.5849, 4.3791, 0.0], [-7.5849, 4.3791, 0.0], [0.0, 0.0, 23.9352]], "interface_at_z_A": 11.97, "symbols": "Ta Ta Ta N N N Ta Ta Ta N N N Ta Ta Ta N N N Cu Cu Cu Cu Cu Cu Cu Cu Cu Cu Cu Cu N N N Ta Ta Ta N N N Ta Ta Ta N N N N N N Ta Ta Ta N N N Ta Ta Ta N N N N N N Ta Ta Ta N N N Ta Ta Ta N N N Cu Cu Cu Cu Cu Cu Cu Cu Cu Cu Cu Cu Cu Cu Cu Cu Cu Cu Cu Cu Cu Cu Cu Cu Cu Cu Cu Cu Cu Cu Cu Cu Cu Cu Cu Cu Cu Cu Cu Cu Cu Cu Cu Cu Cu Cu Cu Cu Cu Cu Cu Cu Cu Cu Cu Cu Cu Cu Cu Cu Cu Cu Cu Cu Cu Cu Cu Cu Cu Cu Ar", "lowest_form_A": [[-1.68, 2.92, 19.83], [3.37, 0.01, 19.83], [0.84, 1.46, 19.83], [1.68, 2.92, 20.98], [1.68, 0.0, 21.09], [-0.84, 1.46, 21.1], [-4.21, 7.3, 19.83], [0.84, 4.39, 19.83], [-1.69, 5.84, 19.83], [-0.84, 7.3, 20.98], [-0.84, 4.38, 21.09], [-3.37, 5.84, 21.1], [0.85, 7.3, 19.83], [5.9, 4.39, 19.83], [3.37, 5.84, 19.83], [4.21, 7.3, 20.98], [4.21, 4.38, 21.09], [1.68, 5.84, 21.1], [1.68, 2.92, 22.86], [2.97, 0.68, 22.65], [0.45, 0.78, 22.65], [-0.9, 2.92, 22.65], [-0.84, 7.3, 22.86], [0.45, 5.06, 22.65], [-2.08, 5.16, 22.65], [-3.43, 7.3, 22.65], [4.21, 7.3, 22.86], [5.5, 5.06, 22.65], [2.98, 5.16, 22.65], [1.63, 7.3, 22.65], [1.67, 2.95, 12.95], [1.64, -0.04, 12.8], [-0.84, 1.48, 12.76], [-1.69, 2.92, 14.02], [3.36, 0.01, 13.99], [0.85, 1.46, 14.02], [1.69, 2.92, 15.55], [1.69, -0.0, 15.52], [-0.84, 1.46, 15.5], [3.37, 2.92, 16.93], [3.37, -0.0, 16.92], [0.84, 1.46, 16.93], [1.68, 2.92, 18.34], [1.69, 0.0, 18.34], [-0.84, 1.46, 18.35], [-0.84, 7.3, 12.88], [-0.84, 4.39, 12.76], [-3.32, 5.86, 12.8], [-4.22, 7.29, 14.01], [0.84, 4.37, 14.02], [-1.68, 5.83, 14.03], [-0.85, 7.3, 15.52], [-0.84, 4.37, 15.51], [-3.37, 5.84, 15.51], [0.84, 7.3, 16.93], [0.84, 4.38, 16.93], [-1.69, 5.84, 16.93], [-0.84, 7.3, 18.34], [-0.84, 4.38, 18.35], [-3.37, 5.84, 18.35], [4.21, 7.31, 12.85], [4.19, 4.39, 12.75], [1.67, 5.83, 12.77], [0.85, 7.29, 14.03], [5.89, 4.39, 14.01], [3.37, 5.84, 14.02], [4.21, 7.3, 15.51], [4.22, 4.38, 15.5], [1.69, 5.84, 15.52], [5.9, 7.3, 16.92], [5.9, 4.38, 16.92], [3.37, 5.84, 16.93], [4.21, 7.3, 18.34], [4.21, 4.38, 18.34], [1.68, 5.84, 18.35], [2.96, 2.18, 0.83], [4.23, 0.03, 0.83], [1.68, 0.01, 0.76], [0.4, 2.2, 0.83], [-0.85, 1.48, 2.88], [-2.11, 3.67, 2.86], [0.41, 3.67, 2.86], [1.68, 1.47, 2.86], [0.42, 0.76, 4.9], [-0.86, 2.96, 4.91], [1.69, 2.95, 4.91], [2.95, 0.76, 4.91], [1.69, -0.01, 6.9], [0.37, 2.26, 6.91], [3.0, 2.25, 6.94], [4.21, 0.04, 6.98], [0.4, 3.68, 9.07], [1.61, 1.48, 8.73], [-0.85, 1.51, 9.1], [-2.11, 3.7, 9.08], [0.24, 0.67, 11.26], [-0.95, 2.97, 11.2], [0.43, 6.55, 0.83], [1.7, 4.4, 0.83], [-0.85, 4.39, 0.77], [-2.13, 6.58, 0.84], [-3.37, 5.86, 2.88], [-4.63, 8.04, 2.86], [-2.1, 8.06, 2.87], [-0.84, 5.85, 2.88], [-2.11, 5.14, 4.93], [-3.35, 7.33, 4.92], [-0.82, 7.33, 4.93], [0.42, 5.13, 4.95], [-0.86, 4.42, 6.98], [-2.07, 6.62, 6.98], [0.43, 6.59, 7.02], [1.68, 4.4, 7.02], [-2.11, 8.07, 9.06], [-0.81, 5.83, 9.08], [-3.28, 5.88, 9.01], [-4.61, 8.14, 9.02], [-0.82, 7.27, 10.99], [0.49, 5.0, 11.22], [-2.14, 5.2, 11.22], [-3.23, 7.42, 11.24], [5.48, 6.56, 0.83], [6.76, 4.41, 0.83], [4.21, 4.39, 0.77], [2.93, 6.58, 0.83], [1.68, 5.85, 2.89], [0.43, 8.04, 2.86], [2.94, 8.05, 2.86], [4.21, 5.85, 2.88], [2.95, 5.12, 4.94], [1.69, 7.31, 4.92], [4.2, 7.32, 4.93], [5.49, 5.14, 4.94], [4.24, 4.42, 6.99], [2.94, 6.57, 6.99], [5.46, 6.61, 7.01], [6.76, 4.43, 7.01], [2.93, 8.05, 8.99], [4.21, 5.88, 9.08], [1.68, 5.88, 9.17], [0.44, 8.08, 9.06], [4.13, 7.44, 10.99], [5.45, 5.18, 11.15], [2.97, 5.21, 11.21], [1.63, 7.36, 11.23], [2.36, 1.73, 10.88]], "top_of_the_easiest_route_A": [[-1.68, 2.92, 19.83], [3.37, 0.01, 19.83], [0.84, 1.46, 19.83], [1.68, 2.92, 20.98], [1.68, 0.0, 21.09], [-0.84, 1.46, 21.1], [-4.21, 7.3, 19.83], [0.84, 4.39, 19.83], [-1.69, 5.84, 19.83], [-0.84, 7.3, 20.98], [-0.84, 4.38, 21.09], [-3.37, 5.84, 21.1], [0.85, 7.3, 19.83], [5.9, 4.39, 19.83], [3.37, 5.84, 19.83], [4.21, 7.3, 20.98], [4.21, 4.38, 21.09], [1.68, 5.84, 21.1], [1.68, 2.92, 22.86], [2.97, 0.68, 22.65], [0.45, 0.78, 22.65], [-0.9, 2.92, 22.65], [-0.84, 7.3, 22.86], [0.45, 5.06, 22.65], [-2.08, 5.16, 22.65], [-3.43, 7.3, 22.65], [4.21, 7.3, 22.86], [5.5, 5.06, 22.65], [2.98, 5.16, 22.65], [1.63, 7.3, 22.65], [1.7, 2.96, 12.84], [1.63, -0.06, 12.85], [-0.83, 1.49, 12.77], [-1.69, 2.92, 14.03], [3.37, 0.02, 14.0], [0.86, 1.47, 14.0], [1.69, 2.92, 15.51], [1.69, 0.0, 15.52], [-0.84, 1.46, 15.5], [3.37, 2.92, 16.92], [3.37, 0.0, 16.92], [0.85, 1.46, 16.93], [1.69, 2.92, 18.34], [1.69, 0.0, 18.35], [-0.84, 1.46, 18.35], [-0.84, 7.3, 12.89], [-0.84, 4.38, 12.79], [-3.31, 5.86, 12.81], [-4.21, 7.29, 14.0], [0.85, 4.38, 14.02], [-1.68, 5.83, 14.04], [-0.85, 7.3, 15.53], [-0.84, 4.38, 15.52], [-3.37, 5.84, 15.52], [0.84, 7.3, 16.94], [0.85, 4.38, 16.93], [-1.68, 5.84, 16.93], [-0.84, 7.3, 18.34], [-0.84, 4.38, 18.35], [-3.37, 5.84, 18.35], [4.2, 7.32, 12.85], [4.24, 4.4, 12.77], [1.67, 5.87, 12.81], [0.84, 7.29, 14.06], [5.9, 4.39, 14.02], [3.37, 5.83, 13.99], [4.22, 7.3, 15.5], [4.22, 4.38, 15.5], [1.69, 5.84, 15.52], [5.9, 7.3, 16.93], [5.9, 4.38, 16.93], [3.37, 5.84, 16.92], [4.21, 7.3, 18.34], [4.21, 4.38, 18.34], [1.69, 5.84, 18.35], [2.95, 2.17, 0.83], [4.22, 0.02, 0.83], [1.68, 0.0, 0.76], [0.39, 2.2, 0.83], [-0.86, 1.47, 2.88], [-2.13, 3.66, 2.86], [0.4, 3.66, 2.86], [1.66, 1.46, 2.86], [0.4, 0.74, 4.91], [-0.89, 2.94, 4.92], [1.66, 2.94, 4.91], [2.93, 0.73, 4.9], [1.66, -0.02, 6.92], [0.33, 2.25, 6.92], [2.95, 2.21, 6.91], [4.18, 0.01, 6.97], [0.39, 3.66, 9.15], [1.54, 1.51, 8.76], [-0.91, 1.49, 9.13], [-2.16, 3.68, 9.1], [1.98, 3.9, 11.15], [0.18, 0.71, 11.24], [-1.01, 2.97, 11.22], [0.42, 6.55, 0.83], [1.69, 4.4, 0.83], [-0.85, 4.38, 0.77], [-2.13, 6.58, 0.83], [-3.38, 5.85, 2.88], [-4.64, 8.03, 2.86], [-2.12, 8.04, 2.86], [-0.86, 5.84, 2.88], [-2.13, 5.12, 4.93], [-3.38, 7.31, 4.9], [-0.84, 7.32, 4.93], [0.39, 5.11, 4.96], [-0.89, 4.4, 7.02], [-2.09, 6.6, 6.95], [0.41, 6.57, 7.03], [1.64, 4.38, 7.03], [-2.15, 8.07, 9.04], [-0.88, 5.85, 9.06], [-3.32, 5.89, 8.93], [-4.64, 8.06, 8.97], [-0.93, 7.35, 10.99], [0.13, 5.19, 11.21], [-2.28, 5.21, 11.18], [-3.34, 7.46, 11.2], [5.47, 6.55, 0.83], [6.75, 4.4, 0.83], [4.21, 4.38, 0.77], [2.92, 6.57, 0.83], [1.67, 5.84, 2.9], [0.42, 8.04, 2.86], [2.93, 8.03, 2.86], [4.19, 5.83, 2.87], [2.92, 5.1, 4.93], [1.66, 7.29, 4.92], [4.18, 7.3, 4.93], [5.47, 5.12, 4.93], [4.21, 4.39, 6.96], [2.91, 6.53, 6.98], [5.43, 6.58, 7.01], [6.74, 4.41, 7.02], [2.89, 7.95, 8.95], [4.16, 5.83, 9.06], [1.66, 5.8, 9.25], [0.42, 8.04, 9.08], [4.04, 7.29, 10.98], [5.33, 5.18, 11.18], [1.54, 7.22, 11.3], [2.53, 1.22, 10.84]]}, "notes_on_the_results": {"doubts": ["For Ar in place of Cu, with one Cu vacancy, at the interface: in this narrow cell it can travel through its periodic image, by a closed row of displaced atoms or by leaving a part of itself behind, which is no lone defect's route. Such forms, and the hops whose proposed paths do so, were set aside. "]}, "run_times": ["search for forms and paths on the learned potential PET-MAD, 18 runs (107 to 147 atoms): 2 to 4,745 s each on 8 vCPUs (AMD EPYC, Intel Xeon).", "search for forms and paths on the learned potential PET-MAD, 3 runs (146 to 148 atoms): 404 to 9,434 s each on 16 vCPUs (AMD EPYC).", "force constants on the learned potential PET-MAD, from which DFT's optimiser starts, 9 runs (146 to 147 atoms): 55 to 231 s each on 8 vCPUs (AMD EPYC, Intel Xeon).", "r²SCAN relaxations of forms, paths and saddles in the DFT code, 14 runs (146 to 147 atoms): 16 to 160 s each on one H100.", "r²SCAN single point, with a search for lower electronic states, in the DFT code, 14 runs (107 to 147 atoms): 37 to 145 s each on one H100.", "PBEsol stresses of the perfect crystal, for its lattice, in the DFT code (1 atoms): 4 s on 16 vCPUs (AMD EPYC).", "PBEsol single point, with a search for lower electronic states, in the DFT code, 9 runs (107 to 147 atoms): 23 to 40 s each on one H100.", "RPBE stresses of the perfect crystal, for its lattice, in the DFT code (1 atoms): 5 s on 16 vCPUs (AMD EPYC).", "RPBE single point, with a search for lower electronic states, in the DFT code, 9 runs (107 to 147 atoms): 24 to 43 s each on one H100.", "r²SCAN single point, with a search for lower electronic states, in the DFT code (147 atoms): 881 s on 16 vCPUs (AMD EPYC).", "PBEsol single point, with a search for lower electronic states, in the DFT code (147 atoms): 477 s on 16 vCPUs (AMD EPYC).", "RPBE single point, with a search for lower electronic states, in the DFT code (147 atoms): 590 s on 16 vCPUs (AMD EPYC).", "r²SCAN relaxations of forms, paths and saddles in the DFT code, 4 runs (107 to 108 atoms): 237 to 719 s each on 8 vCPUs (AMD EPYC 9755)."]}